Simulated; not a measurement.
{"formula": "AgPt2Se4", "space_group": "Fd-3m", "property": "orbital make-up of the electronic states", "method": {"name": "r²SCAN, with Löwdin's projections of the states", "program": "our DFT code", "known_error": "In our tests on 61 crystals, our DFT code and VASP agreed within 0.05 eV on a centre and 1 point on a share nine times in ten, but another choice of orbitals often changes a share by 10 to 60% of itself, and typically moves a centre by 0.1 eV, or by 0.3 for an early metal's d and 0.7 for a metal's p."}, "notes": ["Our DFT code projects the states on free atoms' orbitals, made orthogonal by Löwdin's method, and our own script averages over energy, so counts and shares are approximate.", "A shell's centre is the mean energy of the middle 80% of its filled states, over all its element's atoms, and its marks are the means around their 10% and 90% points. Its count includes its share of the bonds, so a formally empty shell has one too.", "Energies are from the Fermi level, and states are counted down to −12 eV, or −17 for Se 4p. A shell may have gaps between its marks, so its centre is a mean and needn't be a level. Weight in a distant band can pull a mark far out, and the centre too.", "Densities of states are of both spins, and are converged to about 5%, except beside narrow peaks and in dips. Those at the Fermi level are averaged over about 0.1 eV, so beside a steep edge they take in its tail.", "The rest of the states lies in shells that aren't named, such as most elements' outer s, or in no orbital, as between the atoms. Most metals' empty p shells aren't projected on, so their neighbours' counts and shares take in part of that weight.", "These states are calculated without spin–orbit coupling, which would split Pt 5d and Se 4p."], "structure": {"origin_choice": 2, "cell": {"a": 10.771}, "sites": [["Ag", "8a", 0.125, 0.125, 0.125], ["Pt", "16d", 0.5, 0.5, 0.5], ["Se", "32e", 0.2651, 0.2651, 0.2651]], "relaxed_in": "r²SCAN", "starting_structure": "a calculated one from the Alexandria database"}, "values": {"filled_shells": {"Ag 4d": {"electrons_per_atom": 9.8, "centre_eV": -4.68, "lower_mark_eV": -6.0, "upper_mark_eV": -3.2}, "Pt 5d": {"electrons_per_atom": 8.5, "centre_eV": -4.5, "lower_mark_eV": -6.5, "upper_mark_eV": -2.4}, "Se 4p": {"electrons_per_atom": 4.4, "centre_eV": -4.48, "lower_mark_eV": -7.0, "upper_mark_eV": -1.6}}, "states_at_the_fermi_level_per_eV_per_atom": 0.63, "mean_states_per_eV_per_atom_in_ranges_from_the_fermi_level": {"−1.5 to 0 eV": 0.24, "−0.3 to 0 eV": 0.38, "0 to 0.3 eV": 0.57, "0 to 1.5 eV": 0.67}, "shares_at_the_fermi_level_percent": {"Se 4p": 48, "Pt 5d": 36, "Ag 4d": 2, "the rest": 15}, "states_at_the_fermi_level_per_eV_per_atom_of_its_element": {"Ag 4d": 0.07, "Pt 5d": 0.78, "Se 4p": 0.53}}, "ground_state": {"method": "r²SCAN", "program": "our DFT code", "energy_above_hull_meV_per_atom": 61, "magnetic_order": "none"}, "notes_on_the_results": {"notes": ["Within 1.5 eV of the Fermi level the density of states, per eV and atom and averaged over about 0.1 eV, is highest (0.86) at +0.55 eV. It stays above half of that from −0.13 to +1.38 eV. Unaveraged, it is under 0.002, as in a gap or a very light band, from about −1.08 to −0.73 eV."]}, "run_times": {"this_property": ["Our DFT code, r²SCAN single point with density of states (14 atoms, 6×6×6 k-mesh, 11×11×11 k-mesh for the density of states): 24 s on 16 vCPUs (Intel Xeon)."]}}